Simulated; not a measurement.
{"formula": "Ca3Ni2Sn2", "space_group": "Pbcm", "property": "plasma frequency and Fermi velocity", "method": {"name": "r²SCAN", "program": "The DFT code and BoltzTraP2 26.3.1", "known_error": "In our tests on 28 metals, its plasma frequencies missed the measured ones by 13% in the median and were mostly too high, most of all in the magnets Fe and FeSn, at 1.7 and 2.6 times the measured."}, "notes": ["BoltzTraP2 interpolated the bands from 2728 irreducible k-points. The sums over the Fermi surface are at 300 K, without spin–orbit coupling. The plasma frequency is Drude's, unscreened. All electrons are taken to have one mean free path λ, which isn't calculated. Correlations that make electrons heavier are left out."], "structure": {"cell": {"a": 5.781, "b": 8.444, "c": 13.343}, "sites": [["Ca", "4d", 0.1545, 0.2454, 0.25], ["Ca", "8e", 0.3508, 0.6064, 0.5995], ["Ni", "8e", 0.1117, 0.5272, 0.0829], ["Sn", "4c", 0.1341, 0.25, 0], ["Sn", "4d", 0.3282, 0.5922, 0.25]], "relaxed_in": "r²SCAN", "starting_structure": "a calculated one from the Alexandria database"}, "values": {"plasma_frequency_eV": 1.79, "rms_fermi_velocity_1e5_m_per_s": 2.5, "resistivity_times_mean_free_path_1e-16_ohm_m2": 42.7, "lowest_plasma_frequency_eV": 0.93, "highest_plasma_frequency_eV": 2.58, "resistivity_times_mean_free_path_along_best_axis_1e-16_ohm_m2": 23.1, "resistivity_times_mean_free_path_along_worst_axis_1e-16_ohm_m2": 113}, "ground_state": {"method": "r²SCAN", "program": "dft", "energy_above_hull_meV_per_atom": 11, "magnetic_order": "none"}, "notes_on_the_results": {"notes": ["The plasma frequency is 2.58 eV along b, 1.43 along c and 0.93 along a, with a root mean square of 1.79. On their own k-mesh, these sums have 0.46 states per eV and atom at the Fermi level.", "The resistivity times λ is 23.1 × 10⁻¹⁶ Ω m² along b, 55.3 along c and 113 along a, with a harmonic mean of 42.7."]}, "run_times": {"this_property": ["r²SCAN single point with band energies, 16 runs (28 atoms, 105 k-points): from 56 s (bands at 70 k-points) to 4.2 min (bands at 545 k-points) on 16 vCPUs, summing to 41 min.", "BoltzTraP2, band interpolation and Boltzmann transport, 6 runs (28 atoms): from 2 s (11 bands, 162 irreducible k-points) to 47 s (11 bands, 2,728 irreducible k-points) on 4 vCPUs, summing to 65 s.", "Together these used 11 vCPU-hours."]}}